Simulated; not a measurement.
{"formula": "Hg3ZnS4", "space_group": "P-43m", "property": "point defect", "of": {"defect": "Al on Zn's site"}, "method": {"name": "r²SCAN+rVV10 supercell at one k-point, searched from several starting structures in PBEsol, corrected for its size, and set against HSE06's band edges", "program": "VASP 6.6.1, with our DFT code for the band edges and the permittivity, and pydefect 0.10.1 for the correction", "known_error": "Twenty donors' levels were 0.15 eV from measured ones on average, but the seven deeper than 0.1 eV were 0.4 off and the worst 1.4; formation energies were 0.5 eV off for Schottky and Frenkel pairs, nearly all in halides, and a like calculation of neutral oxygen vacancies was 0.8 eV off."}, "notes": ["Charges from +1 to −1 were calculated, in a supercell of 48 atoms whose images lie 10.0 Å apart. There, at one mean-value k-point, away from Γ, VASP relaxed nine defect structures with PBEsol, and then, with r²SCAN+rVV10, the best at each charge that the defect held. A relaxation stops, often at its first step in the second functional, once it is predicted to gain under 4 meV more in the first or 8 meV in the second, and that gain is counted. One that runs out of steps may have up to 50 meV left. The size correction (after Kumagai and Oba) uses a static permittivity of 18.5, from our DFT code's perturbation theory with r²SCAN. That functional gives this crystal a direct gap of only 0.44 eV, so the permittivity is a rough one, from a coarse k-mesh that avoids the points of high symmetry.", "Only the nearest neighbours are listed, so longer bonds may be left out."], "caution": "Some of these results are doubtful; see the notes after them.", "structure": {"cell": {"a": 5.757}, "sites": [["Hg", "3c", 0, 0.5, 0.5], ["Zn", "1a", 0, 0, 0], ["S", "4e", 0.2343, 0.2343, 0.2343]], "relaxed_in": "r²SCAN+rVV10", "starting_structure": "a calculated one from the Alexandria database"}, "values": {"host_band_gap_eV": 1.04, "stable_charges": [1, 0], "transition_levels": [{"charges": "+1/0", "above_valence_band_eV": 1.04, "below_conduction_band_eV": 0.0, "kind": "shallow donor"}], "formation_energy_with_fermi_level_at_valence_band_top_eV": {"+1": -1.03, "0": 0.01}, "formation_energy_with_fermi_level_in_mid_gap_eV": -0.51, "growth_for_these_energies": {"favours_the_defect": "most", "chemical_potentials_from_elements_at_0_K_eV": {"Al": -2.57, "Zn": -1.46}, "in_equilibrium_with": ["the phases into which the crystal would decompose, in its place", "elemental Hg", "solid HgS from the Materials Project", "solid ZnS from the Materials Project", "solid ZnAl₂S₄ from the Materials Project"]}}, "ground_state": {"method": "r²SCAN+rVV10", "program": "our DFT code", "energy_above_hull_meV_per_atom": 42, "magnetic_order": "none"}, "notes_on_the_results": {"notes": ["Aligned by the mean electrostatic potential, HSE06's valence-band top lies 0.35 eV below r²SCAN+rVV10's, and its conduction-band bottom 0.30 eV above r²SCAN+rVV10's, whose gap is 0.40 eV with the supercell's settings. These values leave out spin–orbit coupling, which narrows the ground state's gap by 0.04 eV. Unless it is said below, a deep level stays put while those edges move, so its depth changes by that edge's shift.", "The level (+1/0) is shallow: no deeper state of its electron was found by a search that began in PBEsol, and a hydrogen-like model with a calculated band mass of 0.085 free-electron masses binds it by under 0.01 eV.", "At a charge of +1, it has 4 S at 2.29 Å, where Zn had 4 S at 2.34 Å.", "These energies put the crystal 42 meV per atom above its competing phases of other formulas, so it is taken as level with them, which narrows the chemical potentials' range or fixes them.", "At a charge of −1 the extra electrons spread widely from each of the search's usual starting structures that settled in PBEsol, whose conduction band lies too low. So three distorted starting structures were relaxed again at a k-point where that band lies 0.30 eV higher. None gave a settled structure with those electrons localised in the gap. A DX centre isn't ruled out.", "With the Fermi level at the valence-band top, the formation energy is 4.06 eV at a charge of −1. By these runs that charge is never stable, and in a larger cell the defect may not keep it.", "With the Fermi level less than 1.03 eV above the valence-band top its energy is below zero, so it would form until it had pushed the Fermi level back.", "The remaining notes are on the crystal's structure and ground state.", "In r²SCAN+rVV10, a gap as narrow as this crystal's is often half the real one, or less."]}, "run_times": {"this_property": ["Our DFT code, r²SCAN single point, 2 runs (8 atoms): 4 s (54 k-points) and 6 s (256 k-points) on 4 vCPUs (AMD EPYC).", "Our DFT code, r²SCAN single point with band energies, 3 runs (8 atoms): from 5 s (128 k-points, bands at 2 k-points) to 12 s (128 k-points, bands at 48 k-points) on 4 vCPUs (AMD EPYC), summing to 25 s.", "Our DFT code, HSE06 single point with band energies (8 atoms, 5×5×5 k-mesh, bands at 2 k-points): 45 s on 16 vCPUs (AMD EPYC).", "Our DFT code, r²SCAN DFPT permittivity and Born charges with their ground state (8 atoms, 54 k-points): 1.7 min on 4 vCPUs (AMD EPYC).", "Our DFT code, r²SCAN DFPT Γ-point phonons with their ground state (8 atoms, 54 k-points): 9.4 min on 4 vCPUs (AMD EPYC).", "pydefect, finite-size charge corrections, 9 runs: 1 to 2 s each on 4 vCPUs (AMD EPYC), summing to 17 s.", "Its runs, timed or not, include those on the perfect crystal, and any on an element, but not those behind its hull of competing phases."]}}